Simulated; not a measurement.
{"formula": "CdP4", "space_group": "P2_1/c", "property": "spin–orbit splittings at the band edges", "method": {"name": "r²SCAN with spin–orbit coupling", "program": "dft", "known_error": "In our tests on 11 semiconductors with no atom heavier than tellurium, r²SCAN's split-off energies were typically 5% under the measured ones (in Carrier and Wei, arXiv:cond-mat/0403409), while its gaps are usually too narrow, and its spin splittings have had only one test against measurement (Sakano et al., arXiv:1205.3005)."}, "notes": ["The bands, and so the gap, were made self-consistent with spin–orbit coupling, with no atom moved.", "The crystal has an inversion, which with time reversal keeps every level twofold, so no band's spins are split.", "Coordinates of k are in the reciprocal axes of the conventional cell."], "values": {"r²SCAN_gap_without_the_coupling_eV": 0.62, "r²SCAN_gap_with_the_coupling_eV": 0.61, "valence_top_at": "Γ", "conduction_bottom_at": "near k = (0.1, 0, −0.21)", "valence_spin_splitting_meV": 0, "valence_spin_splitting_coefficient_α_eV_Å": 0, "conduction_spin_splitting_meV": 0, "conduction_spin_splitting_coefficient_α_eV_Å": 0}, "measured": ["The measured band gap is 0.908 eV, a direct gap, at an unstated temperature, taken here to be of the form with space group P2_1/c (quoted by Yeshchenko et al., arXiv:cond-mat/0509540, 2005).", "A measured gap includes the effects of vibrations and of spin–orbit coupling, which usually narrow it, and an optical one is lower again by the exciton's binding. Where the gap is indirect, a value that isn't said to be direct or indirect may be the lowest direct gap.", "Measured: band gap 1.15 eV (monoclinic, polycrystal, thermal gap from electrical measurements, resistivity and Hall constant).", "Measured: band gap 0.91 eV."], "structure": {"cell": {"a": 5.289, "b": 5.176, "c": 7.66, "beta": 99.41}, "sites": [["Cd", "2a", 0, 0, 0], ["P", "4e", 0.2623, 0.2104, 0.7519], ["P", "4e", 0.3995, 0.602, 0.1003]], "relaxed_in": "r²SCAN", "starting_structure": "a measured one from the Crystallography Open Database"}, "ground_state": {"method": "r²SCAN", "program": "dft", "energy_above_hull_meV_per_atom": 0, "magnetic_order": "none"}, "notes_on_the_results": {"notes": ["Without the coupling, neither edge is a threefold level that lies clear of the other bands, so no split-off energy is given.", "The remaining notes are on the crystal's structure and ground state.", "At its size, the gap in r²SCAN is typically 20 to 40% too narrow, by our tests, and can be under half the real one."]}, "run_times": {"this_property": ["r²SCAN+SOC single point with band energies (10 atoms, 72 k-points, with a search for the band edges over many further k-points): 10 s on 16 vCPUs (AMD EPYC)."]}}